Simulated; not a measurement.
{"formula": "Fr2CoCl5", "space_group": "I4mm", "property": "refractive index and optical absorption", "method": {"name": "r²SCAN+U+rVV10 by independent particles, moved to HSE06's gap, without excitons, local fields, phonons or spin–orbit coupling", "program": "dft", "known_error": "We have no test on magnets, and in our tests on 54 other crystals with direct gaps over 1.2 eV, it missed the refractive index measured below the gap by 3% on average."}, "notes": ["The onsets share the error of HSE06's gap. In our tests on 44 magnetic insulators of 3d metals, HSE06 missed the measured gap, mostly an edge of absorption, by 0.7 eV on average, and was usually too wide.", "Coordinates of k are in the reciprocal axes of the conventional cell.", "The remaining notes are on the crystal's structure and ground state.", "Nearly all the compounds of Fr from which the hull is built are copies of like elements' compounds, so a missing competing phase is likelier than usual.", "In our tests on five chlorides and bromides, the gap in r²SCAN with a U was up to 1.5 eV too narrow.", "r²SCAN+U+rVV10 can choose the wrong magnetic order, or give one to a crystal that really has none."], "caution": "Some of these results are doubtful; see the notes after them.", "structure": {"cell": {"a": 7.29, "c": 10.103}, "sites": [["Fr", "4b", 0, 0.5, 0], ["Co", "2a", 0, 0, 0.2164], ["Cl", "2a", 0, 0, 0.9851], ["Cl", "8c", 0.2161, 0.2161, 0.2524]], "relaxed_in": "r²SCAN+U+rVV10 (U = 2.3 eV on Co)", "starting_structure": "a guess, made by putting other elements into another crystal's structure, with its cell estimated from like compounds, by learned potentials and a fit to DFT's volumes"}, "values": {"refractive_index_at_long_wavelengths": 1.85, "electronic_permittivity": 3.42, "refractive_index_at_589_nm": 1.78, "refractive_index_at_589_nm_by_polarisation": {"across c": 2.03, "along c": 1.29}, "birefringence_at_long_wavelengths": 0.204, "birefringence_at_589_nm": 0.764, "abbe_number": null, "onset_of_direct_absorption_at_1_per_μm_eV": 2.01, "onset_above_band_gap_eV": 0.3, "onset_of_direct_absorption_at_10_per_μm_eV": 2.01, "direct_absorption_at_589_nm_per_μm": 14, "efficiency_of_an_ideal_solar_cell_0.5_μm_thick_by_direct_absorption_percent": 17.3}, "ground_state": {"method": "r²SCAN+U+rVV10", "program": "dft", "energy_above_hull_meV_per_atom": 72, "magnetic_order": "ferromagnetic"}, "notes_on_the_results": {"notes": ["Every transition is moved up by 1.07 eV, which makes the least direct gap 2.01 eV, as in HSE06. The band gap in HSE06 is 1.71 eV, and without phonons nothing is absorbed between the two.", "The transition across r²SCAN+U+rVV10's least direct gap, at a point near k = (0.17, 0.17, 0), is weak: its Kane energy 2|p|²/m is 0.04 eV, as a mean over polarisations (0.05 across c and 0.02 along c). The first transition at that point whose mean Kane energy is 1 eV or more lies 2.41 eV higher. But absorption is strong just above that gap, so the transition across the least direct gap doesn't describe the edge.", "Up to 9 eV, the mean ε₂, smoothed by 0.1 eV, has 5 peaks, of which the lowest in energy and the most prominent are 2.7 at 2.2 eV, 3.8 at 4.4 eV, 0.72 at 5.6 eV and 1.1 at 6.6 eV.", "Light of 589 nm lies above the direct gap, so the index there is the real part of a complex one, which we haven't tested and which can change fast with the wavelength. The mean index doesn't rise from 656 nm to 486, where it is 2.21 and 1.60, so it has no Abbe number.", "The mean indices, the absorption, its onsets and the efficiency are from n and k averaged over the three principal polarisations, whose permittivities are the eigenvalues of the complex tensor. The electronic permittivity is the mean of those eigenvalues in the static limit, and so needn't be the mean index squared. At 589 nm the three polarisations have indices of 1.29, 2.00 and 2.06, and coefficients 4πk/λ of 14, 15 and 13 per μm. The calculated state has less symmetry than the space group, so the principal polarisations aren't those that the space group singles out, and this spectrum is that of one domain. A figure across c is from ε averaged over that plane. Where the polarisations differ much, a real film or powder can be far from their mean, depending on its grains' size and orientation.", "Sunlight (AM1.5G) offers 22.3 mA/cm² above the band gap of 1.71 eV, of which a film 500 nm thick on a mirror, with no reflection at its front, absorbs 13.5 by direct transitions. With only the radiative loss of a perfect absorber with that gap, a film's efficiency would be 17.3%. That is as uncertain as the absorption near the edge.", "The shift exceeds the gap that it corrects, so the strength of the absorption near the edge is uncertain. Where that absorption is strong, the index is uncertain too, even at long wavelengths. In a magnet one shift for all transitions is crude, and those within an ion's own shell, which colour many such crystals, are missing. Its magnetic order, with its orbitals, has less symmetry than the given structure, and so adds to any difference between polarisations. Domains, or warmth, would average that part out.", "The order of its spins splits polarisations that the given structure makes alike, so the spread of the onsets is unsure, and the birefringence may owe something to that order."]}, "run_times": {"this_property": ["HSE06 single point with band energies, 2 runs (8 atoms, 3×3×3 k-mesh, bands at 6 k-points, spin-polarised): 4.9 to 15 min each on 16 vCPUs (Intel Xeon).", "PBEsol+U single point (8 atoms, 2×2×2 k-mesh, spin-polarised): 12 s on 4 vCPUs (Intel Xeon).", "PBEsol+U single point (8 atoms, 2×2×2 k-mesh, spin-polarised): 7 s on 16 vCPUs (Intel Xeon).", "PBEsol+U search for the lowest filling of the orbitals (8 atoms, 2×2×2 k-mesh, spin-polarised, light settings): 47 s on 4 vCPUs (Intel Xeon).", "r²SCAN+U+rVV10 single point with independent-particle optics, 2 runs (8 atoms, 256 k-points, spin-polarised): 2.5 min (1 k-point for the optics, 19 empty bands) and 11 min (52 empty bands, k·p interpolation between the k-points) on 16 vCPUs (Intel Xeon).", "Together these used 9.0 vCPU-hours."]}}